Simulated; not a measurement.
{"property": "core-level binding energies and their shifts (XPS)", "surface": "α-cristobalite SiO₂(101) with 4.9 single silanols per nm²", "species": "What this step leaves on the surface.", "step": "Co-reactant's ligand exchange, on α-cristobalite SiO₂(101) with 4.9 single silanols per nm²: first AlCl₃ monomer binds at O–H and loses Cl as HCl; and in this step H₂O replaces the grafted group's Cl with OH, releasing HCl", "equation": "O–AlCl₂* + H₂O → O–AlCl(OH)* + HCl", "notation": "A star marks what is bound to the surface. The atoms before a grafted atom count the surface's hydrogens that its ligands have taken, and it may be bonded to more.", "molecules": ["AlCl₃, aluminium trichloride", "H₂O, water", "HCl, hydrogen chloride"], "structure_from": "r²SCAN+rVV10 in our DFT code relaxed it, after a search with a learned potential. In that functional the step's energy is +0.12 eV, where a negative one is downhill. That doesn't show that the step occurs, and the product may have lower forms.", "series": ["Core levels after a step on several surfaces: first AlCl₃ monomer binds at X–H and loses Cl as HCl; and in this step H₂O replaces the grafted group's Cl with OH, releasing HCl, changing the surface", "Core levels after a step on α-cristobalite SiO₂(101) with 4.9 single silanols per nm²: first MCl₃ binds at O–H and loses Cl as HCl; and in this step H₂O replaces the grafted group's Cl with OH, releasing HCl, changing the central atom M", "Core levels after a step on α-cristobalite SiO₂(101) with 4.9 single silanols per nm²: first AlL₃ binds at O–H and loses L as HL; and in this step H₂O replaces the grafted group's L with OH, releasing HL, changing the ligand L", "Core levels after a step on α-cristobalite SiO₂(101) with 4.9 single silanols per nm²: first AlCl₃ monomer binds at O–H and loses Cl as HCl; and in this step HY replaces the grafted group's Cl with Y, releasing HCl, changing the molecule HY", "Core levels after a step on α-cristobalite SiO₂(101) with 4.9 single silanols per nm²: H₂O replaces one Cl of grafted AlCl₃ monomer after another, changing the number of ligands already replaced"], "slab": "The slab was cut from the bulk crystal, with two sheets of tetrahedra. Its lowest layers are held at the bulk's places, and their cut bonds are capped with H. Its top was annealed with the learned potential PET-MAD-S 1.6, and r²SCAN+rVV10 then chose among several forms. Here its cell has 65 O, 32 Si, 16 H, Al and Cl in all, on 1.63 nm², which makes 0.61 of the added species per nm².", "definition": "A binding energy is the energy that takes one electron out of that atom's core shell, with the other electrons relaxed and the nuclei held, as in the main line of an X-ray photoelectron spectrum (XPS). It counts from the clean face's vacuum level, with the substrate's own lines held where they are on the clean face, as spectra are aligned in practice. A measured spectrum counts from the sample's Fermi level, and so lies several eV lower, so it's the distances between the lines here, the substrate's included, that compare with one. A shift is this line less the other, so that a positive one is a higher binding energy. Its initial-state part is the change in the depth of the shell's Kohn–Sham level without a hole, and its final-state part is the rest, which is negative where the hole is better screened. Satellites, multiplets and vibrations are left out.", "method": "Plane-wave PAW DFT in VASP 6.6.1, in r²SCAN, HSE06 and PBEsol, all on that one structure, with a cutoff of 450 eV, real-space projectors, Gaussian smearing of 0.05 eV, the Γ point, and the Coulomb kernel cut off across the vacuum. The PAW files are O, Si_GW, H, Al_GW and Cl_GW. Each energy is the difference of two self-consistent total energies, with and without the hole (ΔSCF). The hole is spherical and has no spin, and the rest of the core is frozen. The runs have no spin. The electron leaves the slab. Our own classical correction turns the thin slab, with a hole in every cell, into a thick solid with one hole. It treats the hole as a charge in a layered dielectric (after Komsa and Pasquarello, Phys. Rev. Lett. 110, 095505, 2013), whose permittivity is the slab's own answer to a field in r²SCAN. With a hole the bands' fillings are held, with few or no empty bands, so VASP's warnings of too few bands and of their order are expected. The energy is minimised until a step gains under 3 meV, or for at most 16 steps (twice, if those still gain over 30), in PBEsol from the ground state's orbitals, and then in each other functional from the last one's. That aims at the state which grows out of the ground state, though where the hole pulls an empty level down, electrons can drift into it. Charges are Bader's, from critic2, and count the hole's own. They're only a rough guide to a shift, since a hole makes its atom's basin swell, and the border between two atoms of one element moves easily. So a species' gain of Bader electrons overstates what the hole draws from the slab, most of all where its atom is bonded to the surface. A bond here is a distance within about 0.4 Å of the sum of two covalent radii. For H that is 0.3 Å, so a line's fragment may be named without an H that bridges to the surface.", "scale": "The calculation gives only differences, so each functional is made to match one measured line of each element, which no shift depends on: Al 2p3/2 at 72.7 eV from the Fermi level in aluminium (as given by Preobrajenski et al., 2021), with HSE06 made to match r²SCAN on AlCl3 gas instead; Cl 2p3/2 at 207.39 eV in HCl gas (as given by Beach, 1985); O 1s at 539.9 eV in H2O gas (as given by Ozaki et al., 2016); Si 2p3/2 at 107.1 eV in SiH4 gas (our estimate from the 107.3 eV that Ozaki et al., 2016 give for Si 2p, which we take for the doublet's centre). ", "known_errors": "Our lab check was on OH, water and small molecules on oxides, half of them on TiO₂. r²SCAN missed 14 measured shifts between two lines of one element in one sample by 0.30 eV on average, or 11% of their mean size (HSE06 by 0.31 eV and PBEsol by 0.29 eV), and by 1.1 at most, and had the right sign in 14 of the 14 of 0.2 eV or more. It missed 4 distances between lines of unlike elements by 0.34 eV on average, or 0.16% (HSE06 by 0.26 eV and PBEsol by 0.53 eV), and by 0.5 at most. That met our own marks. It had no case like this one, with such a species on this sort of substrate, so these values' errors may be larger. The scale of Al is set in a metallic crystal, and carries over to other materials less well. On such scales r²SCAN's binding energies of gases were off from measurements by -0.1 to +0.1 eV for Sn, -1.2 to -0.3 eV for Ti, -1.1 to -0.3 eV for Cr, +0.3 to +0.4 eV for Fe and +0.2 to +0.9 eV for Co (at most 0.3%), and no other element was tested. A distance between such a line and another element's has that error too, and shifts between like compounds should be surer. On the molecules by which we chose the PAW files, r²SCAN's shifts differed on average from those of all-electron PySCF, whose whole core relaxes, by 0.15 eV for Al (6%; 6 molecules; 0.09 eV in the final-state part alone), 0.09 eV for Cl (3%; 7 molecules; 0.03 eV in the final-state part alone), 0.03 eV for O (2%; 8 molecules; 0.05 eV in the final-state part alone) and 0.18 eV for Si (7%; 6 molecules; 0.11 eV in the final-state part alone). In tests on a few insulators and semiconductors, a line moved by 0.03 eV on average and 0.16 at most with the holes twice as far apart, at the same coverage (21 holes, in PBEsol); by 0.03 eV on average and 0.10 at most with a thicker slab (9 holes, in PBEsol); by 0.01 eV on average and 0.08 at most with a finer k-mesh (15 holes, in PBEsol); by 0.03 eV on average and 0.13 at most with a cutoff of 600 eV and exact projectors (9 holes, in r²SCAN). Between our thin slabs of one compound, the distance of the substrate's own lines from each other varies by up to about 0.4 eV (0.7 in SrTiO₃). No shift of a surface species from a free molecule was checked against measurements, and such a one also has the error of the face's vacuum level. The lines are for this coverage, and include the field of the species in the other cells. In three PBEsol tests outside metals, a quarter of the coverage moved a line by 0.14 to 0.37 eV, or 14 to 27% of the species' change to the vacuum level. A line also depends on its structure: bonds 0.02 Å shorter moved one molecule's Hf 4f by 0.22 eV.", "substrate": {"about": "Its own lines are of a hole on one atom near the clean slab's middle, which is only 4 Å under its outermost atoms, moved by their initial-state shifts to the mean of that element's atoms there.", "binding_energy_eV": {"Si 2p3/2": {"r²SCAN": 108.64, "HSE06": 108.69, "PBEsol": 108.4}, "O 1s": {"r²SCAN": 537.97, "HSE06": 537.95, "PBEsol": 537.94}}, "electronic_permittivity_in_the_slab's_middle_in_r²SCAN": 2.2, "change_of_the_vacuum_level_from_the_clean_face's_in_r²SCAN_eV": 0.03}, "lines": [{"line": "Al 2p3/2", "atom": "Al1", "which_is": "Al in AlClHO, bonded to O and Cl, and to 2 O of the surface", "atoms_like_it_with_itself": 1, "bond_lengths_ang": {"O": [1.72], "Cl": [2.12], "surface O": [1.71, 1.92]}, "height_over_the_clean_face's_outermost_heavy_atom_ang": 0.8, "binding_energy_eV": {"r²SCAN": 80.73, "HSE06": 80.71, "PBEsol": 80.51}, "shifts": [{"from": "free AlCl3's Al bonded to 3 Cl", "eV": {"r²SCAN": -1.91, "HSE06": -1.93, "PBEsol": -1.9}, "initial-state_part_in_r²SCAN_eV": -1.54, "final-state_part_in_r²SCAN_eV": -0.37}], "in_r²SCAN": {"bader_charge_without_and_with_the_hole_e": [2.47, 2.88], "species'_gain_of_bader_electrons_with_the_hole": 0.26, "correction_for_the_hole's_images_already_included_eV": 2.16}}, {"line": "Cl 2p3/2", "atom": "Cl2", "which_is": "Cl in AlClHO, bonded to Al", "atoms_like_it_with_itself": 1, "bond_lengths_ang": {"Al": [2.12]}, "height_over_the_clean_face's_outermost_heavy_atom_ang": 2.2, "binding_energy_eV": {"r²SCAN": 205.14, "HSE06": 205.14, "PBEsol": 205.15}, "shifts": [{"from": "free AlCl3's Cl bonded to Al", "eV": {"r²SCAN": -1.3, "HSE06": -1.29, "PBEsol": -1.29}, "initial-state_part_in_r²SCAN_eV": -0.74, "final-state_part_in_r²SCAN_eV": -0.56}], "in_r²SCAN": {"bader_charge_without_and_with_the_hole_e": [-0.81, 0.04], "species'_gain_of_bader_electrons_with_the_hole": 0.11, "correction_for_the_hole's_images_already_included_eV": 2.27}}, {"line": "O 1s", "atom": "O3", "which_is": "O in AlClHO, bonded to H and Al", "atoms_like_it_with_itself": 1, "bond_lengths_ang": {"H": [0.96], "Al": [1.72]}, "hydrogen_bonds": ["accepted from O, 1.69 Å from the H"], "height_over_the_clean_face's_outermost_heavy_atom_ang": 1.3, "binding_energy_eV": {"r²SCAN": 538.04, "HSE06": 538.0, "PBEsol": 538.06}, "shifts": [{"from": "the substrate's own line", "eV": {"r²SCAN": 0.07, "HSE06": 0.05, "PBEsol": 0.12}, "initial-state_part_in_r²SCAN_eV": -0.52, "final-state_part_in_r²SCAN_eV": 0.59}, {"from": "free H2O's O bonded to 2 H", "eV": {"r²SCAN": -1.86, "HSE06": -1.9, "PBEsol": -1.84}, "initial-state_part_in_r²SCAN_eV": 0.06, "final-state_part_in_r²SCAN_eV": -1.92}], "in_r²SCAN": {"bader_charge_without_and_with_the_hole_e": [-1.43, -0.8], "species'_gain_of_bader_electrons_with_the_hole": 0.12, "correction_for_the_hole's_images_already_included_eV": 2.2}}, {"line": "O 1s", "atom": "O4", "which_is": "surface O bonded to H and Si, and to Al of the species", "atoms_like_it_with_itself": 1, "bond_lengths_ang": {"H": [0.97], "Si": [1.7], "species Al": [1.92]}, "height_over_the_clean_face's_outermost_heavy_atom_ang": 0.0, "binding_energy_eV": {"r²SCAN": 540.33, "HSE06": 540.33, "PBEsol": 540.21}, "shifts": [{"from": "the substrate's own line", "eV": {"r²SCAN": 2.36, "HSE06": 2.38, "PBEsol": 2.27}, "initial-state_part_in_r²SCAN_eV": 1.98, "final-state_part_in_r²SCAN_eV": 0.38}], "in_r²SCAN": {"bader_charge_without_and_with_the_hole_e": [-1.53, null], "correction_for_the_hole's_images_already_included_eV": 2.05}}, {"line": "O 1s", "atom": "O5", "which_is": "surface O bonded to Si, and to Al of the species", "atoms_like_it_with_itself": 1, "bond_lengths_ang": {"Si": [1.59], "species Al": [1.71]}, "height_over_the_clean_face's_outermost_heavy_atom_ang": -0.4, "binding_energy_eV": {"r²SCAN": 537.09, "HSE06": 537.05, "PBEsol": 537.1}, "shifts": [{"from": "the substrate's own line", "eV": {"r²SCAN": -0.88, "HSE06": -0.9, "PBEsol": -0.84}, "initial-state_part_in_r²SCAN_eV": -0.87, "final-state_part_in_r²SCAN_eV": -0.01}], "in_r²SCAN": {"bader_charge_without_and_with_the_hole_e": [-1.62, -0.88], "correction_for_the_hole's_images_already_included_eV": 2.03}}], "agreement_of_the_functionals": {"shifts_whose_sign_they_agree_on": 5, "shifts_whose_sign_they_disagree_on": 0, "other_shifts_within_0.1_eV_of_zero_in_one_or_more": 1, "their_mean_span": "0.06 eV, or 4% of the shifts' mean size"}, "clean_face's_top_atoms'_binding_energies_in_r²SCAN_eV": ["O bonded to H and Si, 0.3 Å deep: 538.52", "O bonded to 2 Si, 1.3 Å deep: 538.13", "O bonded to 2 Si, 1.9 Å deep: 538.04", "O bonded to 2 Si, 2.9 Å deep: 537.98"], "structure": {"about": "In Å, with z along the outward normal. The atoms with lines are numbered, and the rest of the species and the slab's nearest atoms follow.", "cell_ang": [[12.857, 0.0, 0.0], [-2.052, 12.692, 0.0], [0.0, 0.0, 21.0]], "atoms": ["Al1 0.00 0.00 0.00", "Cl2 0.37 -1.54 1.42", "O3 -0.20 1.62 0.53", "O4 1.73 -0.06 -0.84", "O5 -1.22 -0.33 -1.14", "H 0.23 1.98 1.31", "H 2.16 -0.92 -0.68", "Si -1.61 -0.94 -2.56", "H -1.30 2.65 -0.23", "Si 2.15 0.72 -2.29", "O 0.82 1.56 -2.58", "O -1.14 0.13 -3.71", "O -0.81 -2.34 -2.77", "O 2.40 -0.46 -3.34", "O -1.96 3.23 -0.71", "O -3.17 -1.30 -2.79", "O 3.43 1.67 -2.10", "H 1.61 -3.54 -0.40", "O 2.08 -3.23 -1.19", "Si -0.38 1.55 -3.68"]}, "run_times": ["the ground state of a slab in VASP, in PBEsol and then r²SCAN and then HSE06, with its answer to a field (115 atoms): 1,570 s on 16 vCPUs (AMD EPYC).", "a core hole of a slab in VASP, in PBEsol and then r²SCAN and then HSE06, 5 runs (115 atoms): 501 to 954 s each on 16 vCPUs (AMD EPYC)."]}